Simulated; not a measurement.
{"material": "amorphous Sc₀.₇Si₀.₃O₁.₄₁N₀.₁₆ on GaN", "family": "amorphous insulators on GaN and silicon carbide", "design": {"channel": "GaN", "host": "Sc", "guest": "Si", "share": 0.3, "nitrogen": 0.1}, "what": "one periodic stack of amorphous Sc₀.₇Si₀.₃O₁.₄₁N₀.₁₆ and GaN(0001), with two interfaces", "formula": "Ga120Sc32H18N128O73Si14", "method": "Quenched from the melt with the learned potential PET-MAD, and partly relaxed in r²SCAN with the channel's inner planes held. The barriers use this stack's line-up, HSE06 edges for the channel, and dielectric-dependent PBE0 edges for the vibrating glass. The channel is two mirrored halves, whose backs are capped with hydrogen and face each other across a gap.", "check_against_measurements": {"summary": "Barriers for holes were compared with 18 photoemission values from three groups, mostly of simple oxides on GaN. A change of insulator within one group's values was 0.63 eV off, against 1.03 eV for predicting no change, but among the metal oxides alone it was hardly better than predicting no change. Barriers for electrons failed the same check (1.6 eV off, no better than no change), and oxynitrides, the interface's own dipole and the other properties are unchecked.", "properties": {"barrier for holes": {"bar": "missed, with an error in a change of 0.63 eV, where 0.5 was allowed and predicting no change gives 1.03", "least_change_taken_as_resolved": "0.65 eV"}}, "failed": {"barrier for electrons": "an error in a change of 1.63 eV, against a bar of 0.50 and 1.60 for predicting no change"}}, "known_limit": "Against 12 measured cases on GaN and SiC, ten of this method's conduction edges were within about 0.8 eV, as often high as low. MgO's was about 3 eV too low, and that of an oxide of Al and Ti 1.5 eV too high. So a change in the barrier for electrons between insulators was no better than predicting none.", "caveats": ["By our own rule, a cell is partly crystallised if its cations' strongest Bragg peak is over half a perfect crystal's. Glassy ones have 0.15 to 0.4 of it, and some lie between.", "The hybrid's gaps of these glasses can miss those of real films by about 2 eV either way. Silica's is 9.9 eV against a measured 8.9 (Afanas'ev and Stesmans, 2000), and MgO's barriers on GaN are 2.3 eV for holes and 0.1 for electrons, against a measured 1.2 and 2.8 (Supardan and colleagues, 2019)."], "quench_ps": 13.8, "partly_crystallised": false, "strongest_bragg_peak_of_the_cations": 0.44, "barriers_ev": {"electrons": 1.897, "holes": 0.843}, "r2scan_gap_at_one_k_point_ev": 1.842, "largest_force_left_ev_angstrom": 0.057, "structure_from_learned_potential": {"lattice_angstrom": [[9.567, 5.524, 0.0], [-9.567, 5.524, 0.0], [0.0, 0.0, 46.459]], "sites_fractional": [["Ga", 0.0012, 0.5023, 0.6042], ["Ga", 0.1631, 0.8296, 0.6035], ["Ga", 0.9949, 0.9946, 0.6023], ["Ga", 0.1595, 0.3235, 0.605], ["Ga", 0.331, 0.6648, 0.6017], ["Ga", 0.3325, 0.1634, 0.6033], ["Ga", 0.488, 0.4905, 0.6055], ["Ga", 0.6596, 0.8348, 0.6047], ["Ga", 0.5003, 0.0016, 0.6026], ["Ga", 0.6692, 0.3322, 0.606], ["Ga", 0.8276, 0.6643, 0.6042], ["Ga", 0.8324, 0.1657, 0.6027], ["N", 0.1652, 0.6662, 0.5891], ["N", 0.3285, 0.9974, 0.5896], ["N", 0.164, 0.1624, 0.5901], ["N", 0.3246, 0.4915, 0.59], ["N", 0.4966, 0.832, 0.5891], ["N", 0.5014, 0.3313, 0.5913], ["N", 0.6569, 0.6623, 0.5924], ["N", 0.8281, 0.9964, 0.5894], ["N", 0.67, 0.1703, 0.5894], ["N", 0.8332, 0.5004, 0.5908], ["N", 0.9959, 0.8295, 0.5898], ["N", 0.9999, 0.3338, 0.5908], ["Ga", 0.1664, 0.6667, 0.5476], ["Ga", 0.3326, 0.9996, 0.5478], ["Ga", 0.1667, 0.1667, 0.5479], ["Ga", 0.3322, 0.4983, 0.5481], ["Ga", 0.5002, 0.8335, 0.5476], ["Ga", 0.5011, 0.3334, 0.5487], ["Ga", 0.6649, 0.666, 0.549], ["Ga", 0.8321, 0.9993, 0.5477], ["Ga", 0.6674, 0.1679, 0.5479], ["Ga", 0.8333, 0.4998, 0.5486], ["Ga", 0.9997, 0.8326, 0.5479], ["Ga", 0.0005, 0.3338, 0.5482], ["N", 0.0, 0.5, 0.5342], ["N", 0.1667, 0.8333, 0.5342], ["N", 0.0, 0.0, 0.5342], ["N", 0.1667, 0.3333, 0.5342], ["N", 0.3333, 0.6667, 0.5342], ["N", 0.3333, 0.1667, 0.5342], ["N", 0.5, 0.5, 0.5342], ["N", 0.6667, 0.8333, 0.5342], ["N", 0.5, 0.0, 0.5342], ["N", 0.6667, 0.3333, 0.5342], ["N", 0.8333, 0.6667, 0.5342], ["N", 0.8333, 0.1667, 0.5342], ["Ga", 0.0, 0.5, 0.4921], ["Ga", 0.1667, 0.8333, 0.4921], ["Ga", 0.0, 0.0, 0.4921], ["Ga", 0.1667, 0.3333, 0.4921], ["Ga", 0.3333, 0.6667, 0.4921], ["Ga", 0.3333, 0.1667, 0.4921], ["Ga", 0.5, 0.5, 0.4921], ["Ga", 0.6667, 0.8333, 0.4921], ["Ga", 0.5, 0.0, 0.4921], ["Ga", 0.6667, 0.3333, 0.4921], ["Ga", 0.8333, 0.6667, 0.4921], ["Ga", 0.8333, 0.1667, 0.4921], ["N", 0.1667, 0.6667, 0.4783], ["N", 0.3333, 1.0, 0.4783], ["N", 0.1667, 0.1667, 0.4783], ["N", 0.3333, 0.5, 0.4783], ["N", 0.5, 0.8333, 0.4783], ["N", 0.5, 0.3333, 0.4783], ["N", 0.6667, 0.6667, 0.4783], ["N", 0.8333, 1.0, 0.4783], ["N", 0.6667, 0.1667, 0.4783], ["N", 0.8333, 0.5, 0.4783], ["N", 0.0, 0.8333, 0.4783], ["N", 1.0, 0.3333, 0.4783], ["Ga", 0.1667, 0.6667, 0.4362], ["Ga", 0.3333, 1.0, 0.4362], ["Ga", 0.1667, 0.1667, 0.4362], ["Ga", 0.3333, 0.5, 0.4362], ["Ga", 0.5, 0.8333, 0.4362], ["Ga", 0.5, 0.3333, 0.4362], ["Ga", 0.6667, 0.6667, 0.4362], ["Ga", 0.8333, 1.0, 0.4362], ["Ga", 0.6667, 0.1667, 0.4362], ["Ga", 0.8333, 0.5, 0.4362], ["Ga", 0.0, 0.8333, 0.4362], ["Ga", 1.0, 0.3333, 0.4362], ["N", 0.0, 0.5, 0.4224], ["N", 0.1667, 0.8333, 0.4224], ["N", 0.0, 0.0, 0.4224], ["N", 0.1667, 0.3333, 0.4224], ["N", 0.3333, 0.6667, 0.4224], ["N", 0.3333, 0.1667, 0.4224], ["N", 0.5, 0.5, 0.4224], ["N", 0.6667, 0.8333, 0.4224], ["N", 0.5, 0.0, 0.4224], ["N", 0.6667, 0.3333, 0.4224], ["N", 0.8333, 0.6667, 0.4224], ["N", 0.8333, 0.1667, 0.4224], ["Ga", 0.0, 0.5, 0.3803], ["Ga", 0.1667, 0.8333, 0.3803], ["Ga", 0.0, 0.0, 0.3803], ["Ga", 0.1667, 0.3333, 0.3803], ["Ga", 0.3333, 0.6667, 0.3803], ["Ga", 0.3333, 0.1667, 0.3803], ["Ga", 0.5, 0.5, 0.3803], ["Ga", 0.6667, 0.8333, 0.3803], ["Ga", 0.5, 0.0, 0.3803], ["Ga", 0.6667, 0.3333, 0.3803], ["Ga", 0.8333, 0.6667, 0.3803], ["Ga", 0.8333, 0.1667, 0.3803], ["N", 0.1667, 0.6667, 0.3665], ["N", 0.3333, 1.0, 0.3665], ["N", 0.1667, 0.1667, 0.3665], ["N", 0.3333, 0.5, 0.3665], ["N", 0.5, 0.8333, 0.3665], ["N", 0.5, 0.3333, 0.3665], ["N", 0.6667, 0.6667, 0.3665], ["N", 0.8333, 1.0, 0.3665], ["N", 0.6667, 0.1667, 0.3665], ["N", 0.8333, 0.5, 0.3665], ["N", 0.0, 0.8333, 0.3665], ["N", 1.0, 0.3333, 0.3665], ["H", 0.3333, 1.0, 0.3446], ["H", 0.1667, 0.1667, 0.3446], ["H", 0.3333, 0.5, 0.3446], ["H", 0.5, 0.8333, 0.3446], ["H", 0.6667, 0.6667, 0.3446], ["H", 0.6667, 0.1667, 0.3446], ["H", 0.8333, 0.5, 0.3446], ["H", 0.0, 0.8333, 0.3446], ["H", 1.0, 0.3333, 0.3446], ["Ga", 0.0027, 0.5026, 0.9989], ["Ga", 0.1687, 0.8367, 0.0005], ["Ga", 0.0002, 0.9984, 0.0004], ["Ga", 0.1681, 0.337, 0.002], ["Ga", 0.3327, 0.6689, 0.0008], ["Ga", 0.3269, 0.1702, 0.9969], ["Ga", 0.501, 0.5032, 0.0003], ["Ga", 0.672, 0.8381, 0.0009], ["Ga", 0.5, 0.0031, 0.9997], ["Ga", 0.67, 0.3373, 0.9993], ["Ga", 0.8344, 0.6667, 0.0032], ["Ga", 0.8391, 0.1699, 0.9994], ["N", 0.1661, 0.6687, 0.0142], ["N", 0.3348, 0.0065, 0.013], ["N", 0.1643, 0.1674, 0.0142], ["N", 0.335, 0.5039, 0.0145], ["N", 0.5016, 0.837, 0.0137], ["N", 0.5, 0.3328, 0.0121], ["N", 0.6679, 0.6693, 0.0143], ["N", 0.837, 0.0049, 0.0144], ["N", 0.6697, 0.1696, 0.0124], ["N", 0.8343, 0.4986, 0.0147], ["N", 0.002, 0.834, 0.0149], ["N", 0.0008, 0.337, 0.014], ["Ga", 0.1662, 0.6666, 0.0559], ["Ga", 0.3337, 0.0014, 0.0553], ["Ga", 0.1668, 0.1663, 0.0558], ["Ga", 0.3337, 0.5007, 0.0562], ["Ga", 0.5003, 0.8341, 0.0557], ["Ga", 0.4997, 0.3325, 0.055], ["Ga", 0.6664, 0.667, 0.0562], ["Ga", 0.8343, 0.0011, 0.056], ["Ga", 0.6674, 0.1673, 0.0552], ["Ga", 0.8336, 0.499, 0.0562], ["Ga", 0.0007, 0.8338, 0.0564], ["Ga", 0.9998, 0.3338, 0.0559], ["N", 0.0, 0.5, 0.0697], ["N", 0.1667, 0.8333, 0.0697], ["N", 0.0, 0.0, 0.0697], ["N", 0.1667, 0.3333, 0.0697], ["N", 0.3333, 0.6667, 0.0697], ["N", 0.3333, 0.1667, 0.0697], ["N", 0.5, 0.5, 0.0697], ["N", 0.6667, 0.8333, 0.0697], ["N", 0.5, 0.0, 0.0697], ["N", 0.6667, 0.3333, 0.0697], ["N", 0.8333, 0.6667, 0.0697], ["N", 0.8333, 0.1667, 0.0697], ["Ga", 0.0, 0.5, 0.1118], ["Ga", 0.1667, 0.8333, 0.1118], ["Ga", 0.0, 0.0, 0.1118], ["Ga", 0.1667, 0.3333, 0.1118], ["Ga", 0.3333, 0.6667, 0.1118], ["Ga", 0.3333, 0.1667, 0.1118], ["Ga", 0.5, 0.5, 0.1118], ["Ga", 0.6667, 0.8333, 0.1118], ["Ga", 0.5, 0.0, 0.1118], ["Ga", 0.6667, 0.3333, 0.1118], ["Ga", 0.8333, 0.6667, 0.1118], ["Ga", 0.8333, 0.1667, 0.1118], ["N", 0.1667, 0.6667, 0.1256], ["N", 0.3333, 1.0, 0.1256], ["N", 0.1667, 0.1667, 0.1256], ["N", 0.3333, 0.5, 0.1256], ["N", 0.5, 0.8333, 0.1256], ["N", 0.5, 0.3333, 0.1256], ["N", 0.6667, 0.6667, 0.1256], ["N", 0.8333, 1.0, 0.1256], ["N", 0.6667, 0.1667, 0.1256], ["N", 0.8333, 0.5, 0.1256], ["N", 0.0, 0.8333, 0.1256], ["N", 1.0, 0.3333, 0.1256], ["Ga", 0.1667, 0.6667, 0.1677], ["Ga", 0.3333, 1.0, 0.1677], ["Ga", 0.1667, 0.1667, 0.1677], ["Ga", 0.3333, 0.5, 0.1677], ["Ga", 0.5, 0.8333, 0.1677], ["Ga", 0.5, 0.3333, 0.1677], ["Ga", 0.6667, 0.6667, 0.1677], ["Ga", 0.8333, 1.0, 0.1677], ["Ga", 0.6667, 0.1667, 0.1677], ["Ga", 0.8333, 0.5, 0.1677], ["Ga", 0.0, 0.8333, 0.1677], ["Ga", 1.0, 0.3333, 0.1677], ["N", 0.0, 0.5, 0.1815], ["N", 0.1667, 0.8333, 0.1815], ["N", 0.0, 0.0, 0.1815], ["N", 0.1667, 0.3333, 0.1815], ["N", 0.3333, 0.6667, 0.1815], ["N", 0.3333, 0.1667, 0.1815], ["N", 0.5, 0.5, 0.1815], ["N", 0.6667, 0.8333, 0.1815], ["N", 0.5, 0.0, 0.1815], ["N", 0.6667, 0.3333, 0.1815], ["N", 0.8333, 0.6667, 0.1815], ["N", 0.8333, 0.1667, 0.1815], ["Ga", 0.0, 0.5, 0.2236], ["Ga", 0.1667, 0.8333, 0.2236], ["Ga", 0.0, 0.0, 0.2236], ["Ga", 0.1667, 0.3333, 0.2236], ["Ga", 0.3333, 0.6667, 0.2236], ["Ga", 0.3333, 0.1667, 0.2236], ["Ga", 0.5, 0.5, 0.2236], ["Ga", 0.6667, 0.8333, 0.2236], ["Ga", 0.5, 0.0, 0.2236], ["Ga", 0.6667, 0.3333, 0.2236], ["Ga", 0.8333, 0.6667, 0.2236], ["Ga", 0.8333, 0.1667, 0.2236], ["N", 0.1667, 0.6667, 0.2374], ["N", 0.3333, 1.0, 0.2374], ["N", 0.1667, 0.1667, 0.2374], ["N", 0.3333, 0.5, 0.2374], ["N", 0.5, 0.8333, 0.2374], ["N", 0.5, 0.3333, 0.2374], ["N", 0.6667, 0.6667, 0.2374], ["N", 0.8333, 1.0, 0.2374], ["N", 0.6667, 0.1667, 0.2374], ["N", 0.8333, 0.5, 0.2374], ["N", 0.0, 0.8333, 0.2374], ["N", 1.0, 0.3333, 0.2374], ["H", 0.3333, 1.0, 0.2593], ["H", 0.1667, 0.1667, 0.2593], ["H", 0.3333, 0.5, 0.2593], ["H", 0.5, 0.8333, 0.2593], ["H", 0.6667, 0.6667, 0.2593], ["H", 0.6667, 0.1667, 0.2593], ["H", 0.8333, 0.5, 0.2593], ["H", 0.0, 0.8333, 0.2593], ["H", 1.0, 0.3333, 0.2593], ["Sc", 0.9075, 0.4982, 0.7337], ["O", 0.4672, 0.9567, 0.8011], ["Sc", 0.1663, 0.2853, 0.8505], ["N", 0.1769, 0.0948, 0.8507], ["O", 0.8602, 0.6354, 0.7469], ["O", 0.3325, 0.6457, 0.641], ["Sc", 0.4729, 0.7382, 0.6734], ["Sc", 0.5422, 0.9536, 0.8803], ["O", 0.3329, 0.3154, 0.6933], ["O", 0.5025, 0.0174, 0.9591], ["O", 0.7135, 0.3593, 0.9576], ["O", 0.7522, 0.8026, 0.7589], ["O", 0.8024, 0.3063, 0.7504], ["O", 0.1349, 0.2033, 0.8065], ["O", 0.7484, 0.152, 0.7987], ["Sc", 0.7288, 0.6626, 0.8884], ["O", 0.8483, 0.282, 0.9054], ["O", 0.5128, 0.6961, 0.8086], ["Si", 0.7126, 0.3606, 0.6791], ["O", 0.129, 0.5405, 0.904], ["O", 0.7, 0.1348, 0.8584], ["Sc", 0.2794, 0.1676, 0.7249], ["O", 0.5895, 0.5225, 0.7557], ["O", 0.6688, 0.9857, 0.9148], ["O", 0.9861, 0.263, 0.8613], ["O", 0.8473, 0.84, 0.9106], ["O", 0.3491, 0.7144, 0.7638], ["Sc", 0.1282, 0.3029, 0.7728], ["Si", 0.4795, 0.6339, 0.8411], ["Sc", 0.5114, 0.819, 0.9401], ["O", 0.3165, 0.1153, 0.8982], ["Sc", 0.3283, 0.6173, 0.8871], ["O", 0.2297, 0.0165, 0.6941], ["N", 0.5112, 0.025, 0.6415], ["Si", 0.4811, 0.5033, 0.928], ["Sc", 0.5274, 0.0671, 0.7258], ["O", 0.4227, 0.4404, 0.6436], ["O", 0.6093, 0.6876, 0.6926], ["Sc", 0.6853, 0.1668, 0.9355], ["O", 0.4216, 0.033, 0.8587], ["O", 0.3314, 0.936, 0.7442], ["O", 0.9419, 0.8104, 0.692], ["Sc", 0.1845, 0.6953, 0.9356], ["Si", 0.0891, 0.887, 0.7087], ["O", 0.6609, 0.0216, 0.7497], ["N", 0.4645, 0.9018, 0.6958], ["O", 0.1354, 0.7081, 0.7912], ["O", 0.107, 0.5604, 0.744], ["O", 0.3281, 0.1286, 0.7968], ["O", 0.6256, 0.4262, 0.6935], ["O", 0.5498, 0.3067, 0.8615], ["O", 0.9304, 0.1564, 0.7577], ["O", 0.8365, 0.6816, 0.6438], ["Sc", 0.1767, 0.4953, 0.6626], ["O", 0.6055, 0.5001, 0.9113], ["O", 0.4679, 0.215, 0.739], ["O", 0.0919, 0.9236, 0.8024], ["O", 0.4993, 0.513, 0.9619], ["Si", 0.9668, 0.1235, 0.6595], ["O", 0.034, 0.528, 0.6439], ["O", 0.6506, 0.8516, 0.6454], ["Sc", 0.8782, 0.9775, 0.7331], ["O", 0.1164, 0.753, 0.7062], ["Si", 0.747, 0.6528, 0.766], ["Si", 0.463, 0.1709, 0.8805], ["Si", 0.186, 0.6086, 0.7751], ["O", 0.8788, 0.5823, 0.9153], ["O", 0.7053, 0.3527, 0.6447], ["Sc", 0.6834, 0.4744, 0.8367], ["O", 0.8557, 0.1637, 0.6432], ["Si", 0.1811, 0.0863, 0.8151], ["N", 0.1382, 0.2794, 0.6513], ["O", 0.6095, 0.3275, 0.8045], ["N", 1.0, 0.5085, 0.9575], ["N", 0.3221, 0.4992, 0.8525], ["O", 0.8532, 0.1772, 0.9585], ["O", 0.9718, 0.9573, 0.9616], ["O", 0.0717, 0.9794, 0.735], ["O", 0.8578, 0.4143, 0.8564], ["O", 0.8745, 0.4727, 0.6906], ["O", 0.5415, 0.14, 0.907], ["Sc", 0.29, 0.7518, 0.7215], ["O", 0.1594, 0.4722, 0.792], ["Sc", 0.5253, 0.5003, 0.711], ["Si", 0.851, 0.5117, 0.9477], ["O", 0.3292, 0.6928, 0.9615], ["Sc", 0.592, 0.1469, 0.8216], ["Sc", 0.0212, 0.3504, 0.9322], ["O", 0.1182, 0.7514, 0.85], ["Sc", 0.2004, 0.9426, 0.8704], ["N", 0.8799, 0.039, 0.6906], ["Sc", 0.6623, 0.0505, 0.667], ["Sc", 0.2849, 0.9248, 0.7848], ["Sc", 0.3349, 0.0298, 0.9363], ["Sc", 0.9767, 0.8106, 0.9365], ["O", 0.2943, 0.5985, 0.6962], ["O", 0.3195, 0.1638, 0.6443], ["O", 0.4826, 0.6454, 0.9159], ["O", 0.2915, 0.3086, 0.7542], ["Sc", 0.8525, 0.9995, 0.9347], ["O", 0.604, 0.6009, 0.8509], ["O", 0.063, 0.1779, 0.9224], ["Si", 0.3061, 0.2945, 0.6583], ["O", 0.7843, 0.6311, 0.7998], ["O", 0.4986, 0.7702, 0.8616], ["Si", 0.2136, 0.2492, 0.9402], ["Si", 0.7873, 0.1677, 0.7652], ["Sc", 0.5397, 0.8407, 0.7821], ["Sc", 0.9905, 0.599, 0.878], ["O", 0.1609, 0.8235, 0.6437], ["O", 0.6833, 0.863, 0.9619], ["Sc", 0.9851, 0.6656, 0.6655], ["O", 0.1717, 0.8471, 0.9602], ["N", 0.2898, 0.1651, 0.9566], ["Sc", 0.4761, 0.3182, 0.7741], ["O", 0.373, 0.8187, 0.9083], ["O", 0.8451, 0.6435, 0.9637], ["O", 0.1701, 0.3431, 0.9621], ["O", 0.1216, 0.8238, 0.9072], ["O", 0.3253, 0.3748, 0.9183], ["Sc", 0.9883, 0.7291, 0.8172], ["Si", 0.8487, 0.2709, 0.8692], ["Sc", 0.7962, 0.8194, 0.668], ["O", 0.9664, 0.9926, 0.6419], ["O", 0.66, 0.2038, 0.6928], ["O", 0.8532, 0.6455, 0.8572], ["Sc", 0.3368, 0.9762, 0.6619]]}, "structure_after_r2scan": {"lattice_angstrom": [[9.567, 5.524, 0.0], [-9.567, 5.524, 0.0], [0.0, 0.0, 46.459]], "sites_fractional": [["Ga", 0.0001, 0.5014, 0.6042], ["Ga", 0.1623, 0.8287, 0.6035], ["Ga", 0.9938, 0.9937, 0.6024], ["Ga", 0.1586, 0.3226, 0.6052], ["Ga", 0.3301, 0.6635, 0.6018], ["Ga", 0.3314, 0.1625, 0.6035], ["Ga", 0.4865, 0.4891, 0.6055], ["Ga", 0.6585, 0.834, 0.6047], ["Ga", 0.4991, 0.0006, 0.6028], ["Ga", 0.6689, 0.3316, 0.606], ["Ga", 0.8264, 0.6633, 0.6039], ["Ga", 0.8315, 0.1649, 0.6026], ["N", 0.1647, 0.6656, 0.5892], ["N", 0.3275, 0.9969, 0.5897], ["N", 0.1631, 0.1619, 0.5902], ["N", 0.3238, 0.4907, 0.5899], ["N", 0.4956, 0.831, 0.5892], ["N", 0.5006, 0.3301, 0.5914], ["N", 0.6555, 0.6614, 0.5923], ["N", 0.8273, 0.9957, 0.5894], ["N", 0.669, 0.1693, 0.5894], ["N", 0.8325, 0.4997, 0.5906], ["N", 0.9953, 0.829, 0.5898], ["N", 0.9993, 0.333, 0.5908], ["Ga", 0.1664, 0.6667, 0.5477], ["Ga", 0.3324, 0.9995, 0.5479], ["Ga", 0.1665, 0.1666, 0.548], ["Ga", 0.332, 0.4983, 0.5481], ["Ga", 0.4999, 0.8333, 0.5477], ["Ga", 0.501, 0.3332, 0.5488], ["Ga", 0.6646, 0.6659, 0.549], ["Ga", 0.832, 0.9992, 0.5478], ["Ga", 0.6673, 0.1678, 0.548], ["Ga", 0.8332, 0.4997, 0.5486], ["Ga", 0.9997, 0.8327, 0.548], ["Ga", 0.0007, 0.3339, 0.5483], ["N", 0.0, 0.5, 0.5342], ["N", 0.1667, 0.8333, 0.5342], ["N", 0.0, 0.0, 0.5342], ["N", 0.1667, 0.3333, 0.5342], ["N", 0.3333, 0.6667, 0.5342], ["N", 0.3333, 0.1667, 0.5342], ["N", 0.5, 0.5, 0.5342], ["N", 0.6667, 0.8333, 0.5342], ["N", 0.5, 0.0, 0.5342], ["N", 0.6667, 0.3333, 0.5342], ["N", 0.8333, 0.6667, 0.5342], ["N", 0.8333, 0.1667, 0.5342], ["Ga", 0.0, 0.5, 0.4921], ["Ga", 0.1667, 0.8333, 0.4921], ["Ga", 0.0, 0.0, 0.4921], ["Ga", 0.1667, 0.3333, 0.4921], ["Ga", 0.3333, 0.6667, 0.4921], ["Ga", 0.3333, 0.1667, 0.4921], ["Ga", 0.5, 0.5, 0.4921], ["Ga", 0.6667, 0.8333, 0.4921], ["Ga", 0.5, 0.0, 0.4921], ["Ga", 0.6667, 0.3333, 0.4921], ["Ga", 0.8333, 0.6667, 0.4921], ["Ga", 0.8333, 0.1667, 0.4921], ["N", 0.1667, 0.6667, 0.4783], ["N", 0.3333, 1.0, 0.4783], ["N", 0.1667, 0.1667, 0.4783], ["N", 0.3333, 0.5, 0.4783], ["N", 0.5, 0.8333, 0.4783], ["N", 0.5, 0.3333, 0.4783], ["N", 0.6667, 0.6667, 0.4783], ["N", 0.8333, 1.0, 0.4783], ["N", 0.6667, 0.1667, 0.4783], ["N", 0.8333, 0.5, 0.4783], ["N", 0.0, 0.8333, 0.4783], ["N", 1.0, 0.3333, 0.4783], ["Ga", 0.1667, 0.6667, 0.4362], ["Ga", 0.3333, 1.0, 0.4362], ["Ga", 0.1667, 0.1667, 0.4362], ["Ga", 0.3333, 0.5, 0.4362], ["Ga", 0.5, 0.8333, 0.4362], ["Ga", 0.5, 0.3333, 0.4362], ["Ga", 0.6667, 0.6667, 0.4362], ["Ga", 0.8333, 1.0, 0.4362], ["Ga", 0.6667, 0.1667, 0.4362], ["Ga", 0.8333, 0.5, 0.4362], ["Ga", 0.0, 0.8333, 0.4362], ["Ga", 1.0, 0.3333, 0.4362], ["N", 0.0, 0.5, 0.4224], ["N", 0.1667, 0.8333, 0.4224], ["N", 0.0, 0.0, 0.4224], ["N", 0.1667, 0.3333, 0.4224], ["N", 0.3333, 0.6667, 0.4224], ["N", 0.3333, 0.1667, 0.4224], ["N", 0.5, 0.5, 0.4224], ["N", 0.6667, 0.8333, 0.4224], ["N", 0.5, 0.0, 0.4224], ["N", 0.6667, 0.3333, 0.4224], ["N", 0.8333, 0.6667, 0.4224], ["N", 0.8333, 0.1667, 0.4224], ["Ga", 0.0, 0.5, 0.3803], ["Ga", 0.1667, 0.8333, 0.3803], ["Ga", 0.0, 0.0, 0.3803], ["Ga", 0.1667, 0.3333, 0.3803], ["Ga", 0.3333, 0.6667, 0.3803], ["Ga", 0.3333, 0.1667, 0.3803], ["Ga", 0.5, 0.5, 0.3803], ["Ga", 0.6667, 0.8333, 0.3803], ["Ga", 0.5, 0.0, 0.3803], ["Ga", 0.6667, 0.3333, 0.3803], ["Ga", 0.8333, 0.6667, 0.3803], ["Ga", 0.8333, 0.1667, 0.3803], ["N", 0.1667, 0.6667, 0.3665], ["N", 0.3333, 1.0, 0.3665], ["N", 0.1667, 0.1667, 0.3665], ["N", 0.3333, 0.5, 0.3665], ["N", 0.5, 0.8333, 0.3665], ["N", 0.5, 0.3333, 0.3665], ["N", 0.6667, 0.6667, 0.3665], ["N", 0.8333, 1.0, 0.3665], ["N", 0.6667, 0.1667, 0.3665], ["N", 0.8333, 0.5, 0.3665], ["N", 0.0, 0.8333, 0.3665], ["N", 1.0, 0.3333, 0.3665], ["H", 0.3333, 1.0, 0.3446], ["H", 0.1667, 0.1667, 0.3446], ["H", 0.3333, 0.5, 0.3446], ["H", 0.5, 0.8333, 0.3446], ["H", 0.6667, 0.6667, 0.3446], ["H", 0.6667, 0.1667, 0.3446], ["H", 0.8333, 0.5, 0.3446], ["H", 0.0, 0.8333, 0.3446], ["H", 1.0, 0.3333, 0.3446], ["Ga", 0.0059, 0.5032, 0.9988], ["Ga", 0.1708, 0.8361, 0.0013], ["Ga", 0.0017, 0.9986, 0.0007], ["Ga", 0.1707, 0.3368, 0.002], ["Ga", 0.3355, 0.6695, 0.0009], ["Ga", 0.3288, 0.1692, 0.9965], ["Ga", 0.5032, 0.5032, 0.0003], ["Ga", 0.6743, 0.8386, 0.0008], ["Ga", 0.502, 0.0037, 0.9991], ["Ga", 0.6732, 0.3386, 0.9988], ["Ga", 0.8367, 0.667, 0.0026], ["Ga", 0.8417, 0.1701, 0.9992], ["N", 0.1689, 0.6684, 0.0144], ["N", 0.3374, 0.0069, 0.013], ["N", 0.1666, 0.1675, 0.0142], ["N", 0.3376, 0.5042, 0.0144], ["N", 0.5042, 0.838, 0.0135], ["N", 0.5026, 0.3331, 0.0119], ["N", 0.6706, 0.6696, 0.0141], ["N", 0.8389, 0.0053, 0.0145], ["N", 0.6722, 0.1705, 0.012], ["N", 0.8369, 0.4993, 0.0144], ["N", 0.0034, 0.8338, 0.0149], ["N", 0.0035, 0.3371, 0.0139], ["Ga", 0.1664, 0.6664, 0.056], ["Ga", 0.3343, 0.0018, 0.0552], ["Ga", 0.1669, 0.1664, 0.0558], ["Ga", 0.334, 0.5009, 0.0561], ["Ga", 0.5005, 0.8343, 0.0556], ["Ga", 0.5001, 0.3324, 0.0548], ["Ga", 0.6669, 0.6671, 0.0561], ["Ga", 0.8344, 0.0012, 0.056], ["Ga", 0.6676, 0.1673, 0.055], ["Ga", 0.8339, 0.4992, 0.056], ["Ga", 0.0007, 0.8337, 0.0564], ["Ga", 0.0001, 0.3339, 0.0557], ["N", 0.0, 0.5, 0.0697], ["N", 0.1667, 0.8333, 0.0697], ["N", 0.0, 0.0, 0.0697], ["N", 0.1667, 0.3333, 0.0697], ["N", 0.3333, 0.6667, 0.0697], ["N", 0.3333, 0.1667, 0.0697], ["N", 0.5, 0.5, 0.0697], ["N", 0.6667, 0.8333, 0.0697], ["N", 0.5, 0.0, 0.0697], ["N", 0.6667, 0.3333, 0.0697], ["N", 0.8333, 0.6667, 0.0697], ["N", 0.8333, 0.1667, 0.0697], ["Ga", 0.0, 0.5, 0.1118], ["Ga", 0.1667, 0.8333, 0.1118], ["Ga", 0.0, 0.0, 0.1118], ["Ga", 0.1667, 0.3333, 0.1118], ["Ga", 0.3333, 0.6667, 0.1118], ["Ga", 0.3333, 0.1667, 0.1118], ["Ga", 0.5, 0.5, 0.1118], ["Ga", 0.6667, 0.8333, 0.1118], ["Ga", 0.5, 0.0, 0.1118], ["Ga", 0.6667, 0.3333, 0.1118], ["Ga", 0.8333, 0.6667, 0.1118], ["Ga", 0.8333, 0.1667, 0.1118], ["N", 0.1667, 0.6667, 0.1256], ["N", 0.3333, 1.0, 0.1256], ["N", 0.1667, 0.1667, 0.1256], ["N", 0.3333, 0.5, 0.1256], ["N", 0.5, 0.8333, 0.1256], ["N", 0.5, 0.3333, 0.1256], ["N", 0.6667, 0.6667, 0.1256], ["N", 0.8333, 1.0, 0.1256], ["N", 0.6667, 0.1667, 0.1256], ["N", 0.8333, 0.5, 0.1256], ["N", 0.0, 0.8333, 0.1256], ["N", 1.0, 0.3333, 0.1256], ["Ga", 0.1667, 0.6667, 0.1677], ["Ga", 0.3333, 1.0, 0.1677], ["Ga", 0.1667, 0.1667, 0.1677], ["Ga", 0.3333, 0.5, 0.1677], ["Ga", 0.5, 0.8333, 0.1677], ["Ga", 0.5, 0.3333, 0.1677], ["Ga", 0.6667, 0.6667, 0.1677], ["Ga", 0.8333, 1.0, 0.1677], ["Ga", 0.6667, 0.1667, 0.1677], ["Ga", 0.8333, 0.5, 0.1677], ["Ga", 0.0, 0.8333, 0.1677], ["Ga", 1.0, 0.3333, 0.1677], ["N", 0.0, 0.5, 0.1815], ["N", 0.1667, 0.8333, 0.1815], ["N", 0.0, 0.0, 0.1815], ["N", 0.1667, 0.3333, 0.1815], ["N", 0.3333, 0.6667, 0.1815], ["N", 0.3333, 0.1667, 0.1815], ["N", 0.5, 0.5, 0.1815], ["N", 0.6667, 0.8333, 0.1815], ["N", 0.5, 0.0, 0.1815], ["N", 0.6667, 0.3333, 0.1815], ["N", 0.8333, 0.6667, 0.1815], ["N", 0.8333, 0.1667, 0.1815], ["Ga", 0.0, 0.5, 0.2236], ["Ga", 0.1667, 0.8333, 0.2236], ["Ga", 0.0, 0.0, 0.2236], ["Ga", 0.1667, 0.3333, 0.2236], ["Ga", 0.3333, 0.6667, 0.2236], ["Ga", 0.3333, 0.1667, 0.2236], ["Ga", 0.5, 0.5, 0.2236], ["Ga", 0.6667, 0.8333, 0.2236], ["Ga", 0.5, 0.0, 0.2236], ["Ga", 0.6667, 0.3333, 0.2236], ["Ga", 0.8333, 0.6667, 0.2236], ["Ga", 0.8333, 0.1667, 0.2236], ["N", 0.1667, 0.6667, 0.2374], ["N", 0.3333, 1.0, 0.2374], ["N", 0.1667, 0.1667, 0.2374], ["N", 0.3333, 0.5, 0.2374], ["N", 0.5, 0.8333, 0.2374], ["N", 0.5, 0.3333, 0.2374], ["N", 0.6667, 0.6667, 0.2374], ["N", 0.8333, 1.0, 0.2374], ["N", 0.6667, 0.1667, 0.2374], ["N", 0.8333, 0.5, 0.2374], ["N", 0.0, 0.8333, 0.2374], ["N", 1.0, 0.3333, 0.2374], ["H", 0.3333, 1.0, 0.2593], ["H", 0.1667, 0.1667, 0.2593], ["H", 0.3333, 0.5, 0.2593], ["H", 0.5, 0.8333, 0.2593], ["H", 0.6667, 0.6667, 0.2593], ["H", 0.6667, 0.1667, 0.2593], ["H", 0.8333, 0.5, 0.2593], ["H", 0.0, 0.8333, 0.2593], ["H", 1.0, 0.3333, 0.2593], ["Sc", 0.9208, 0.5171, 0.7331], ["O", 0.4941, 0.9682, 0.7995], ["Sc", 0.1796, 0.2802, 0.8505], ["N", 0.1964, 0.0982, 0.8492], ["O", 0.8654, 0.6508, 0.7464], ["O", 0.33, 0.6427, 0.641], ["Sc", 0.4699, 0.7373, 0.6736], ["Sc", 0.5491, 0.9536, 0.8802], ["O", 0.3294, 0.31, 0.6931], ["O", 0.5063, 0.0174, 0.9585], ["O", 0.7218, 0.3619, 0.9569], ["O", 0.7407, 0.805, 0.7602], ["O", 0.8149, 0.321, 0.7482], ["O", 0.1417, 0.1987, 0.8057], ["O", 0.7754, 0.1774, 0.7973], ["Sc", 0.7429, 0.6552, 0.889], ["O", 0.8579, 0.2752, 0.9051], ["O", 0.5217, 0.6957, 0.8087], ["Si", 0.7145, 0.3613, 0.6791], ["O", 0.1349, 0.54, 0.9039], ["O", 0.7132, 0.127, 0.8577], ["Sc", 0.2782, 0.1615, 0.7251], ["O", 0.5936, 0.5246, 0.7551], ["O", 0.6744, 0.9839, 0.9148], ["O", 0.9949, 0.2354, 0.863], ["O", 0.8554, 0.8362, 0.9105], ["O", 0.3612, 0.7212, 0.7639], ["Sc", 0.1393, 0.3054, 0.7728], ["Si", 0.4863, 0.6357, 0.8414], ["Sc", 0.5171, 0.8184, 0.94], ["O", 0.336, 0.1302, 0.897], ["Sc", 0.3343, 0.6136, 0.8874], ["O", 0.2239, 0.0075, 0.6949], ["N", 0.5081, 0.0231, 0.6416], ["Si", 0.4873, 0.5027, 0.9279], ["Sc", 0.5334, 0.0694, 0.7261], ["O", 0.4191, 0.4369, 0.6434], ["O", 0.6053, 0.6841, 0.6925], ["Sc", 0.6905, 0.1658, 0.9355], ["O", 0.4327, 0.0353, 0.8578], ["O", 0.3356, 0.9381, 0.7447], ["O", 0.9393, 0.8069, 0.691], ["Sc", 0.1927, 0.6982, 0.9358], ["Si", 0.0806, 0.8818, 0.7097], ["O", 0.6802, 0.0343, 0.7486], ["N", 0.4653, 0.9038, 0.6959], ["O", 0.151, 0.7088, 0.7934], ["O", 0.1155, 0.5662, 0.7456], ["O", 0.3344, 0.1262, 0.7944], ["O", 0.6247, 0.4259, 0.6924], ["O", 0.5735, 0.3097, 0.8599], ["O", 0.945, 0.1712, 0.7555], ["O", 0.8344, 0.6803, 0.6434], ["Sc", 0.1743, 0.4945, 0.6629], ["O", 0.6105, 0.4951, 0.9114], ["O", 0.4718, 0.2149, 0.7372], ["O", 0.1021, 0.9192, 0.8028], ["O", 0.5051, 0.5126, 0.9619], ["Si", 0.9634, 0.1206, 0.6593], ["O", 0.0329, 0.5274, 0.6437], ["O", 0.6479, 0.8495, 0.6452], ["Sc", 0.8714, 0.9848, 0.733], ["O", 0.107, 0.746, 0.7083], ["Si", 0.7476, 0.6587, 0.7659], ["Si", 0.4795, 0.1763, 0.8792], ["Si", 0.2005, 0.6116, 0.7762], ["O", 0.8934, 0.5868, 0.9145], ["O", 0.7086, 0.3513, 0.6446], ["Sc", 0.6809, 0.4833, 0.8337], ["O", 0.8529, 0.1607, 0.6428], ["Si", 0.1911, 0.0839, 0.8138], ["N", 0.1355, 0.2768, 0.6508], ["O", 0.6157, 0.3298, 0.8028], ["N", 0.0066, 0.5092, 0.9573], ["N", 0.332, 0.4972, 0.8527], ["O", 0.8582, 0.1772, 0.9585], ["O", 0.9752, 0.9588, 0.962], ["O", 0.0624, 0.9783, 0.7347], ["O", 0.8889, 0.4018, 0.8549], ["O", 0.8754, 0.4757, 0.6905], ["O", 0.5546, 0.1383, 0.9053], ["Sc", 0.2897, 0.7542, 0.7224], ["O", 0.1809, 0.4768, 0.7924], ["Sc", 0.5225, 0.4957, 0.7109], ["Si", 0.8596, 0.5148, 0.9472], ["O", 0.3345, 0.6926, 0.9615], ["Sc", 0.6162, 0.1574, 0.8209], ["Sc", 0.027, 0.3493, 0.9327], ["O", 0.119, 0.7511, 0.8523], ["Sc", 0.2153, 0.9489, 0.8704], ["N", 0.8742, 0.0368, 0.6901], ["Sc", 0.6613, 0.0502, 0.6669], ["Sc", 0.303, 0.9245, 0.786], ["Sc", 0.3362, 0.0279, 0.9344], ["Sc", 0.9905, 0.8191, 0.9374], ["O", 0.2905, 0.6004, 0.6961], ["O", 0.3163, 0.1608, 0.6445], ["O", 0.4911, 0.6454, 0.9159], ["O", 0.2996, 0.3097, 0.7533], ["Sc", 0.8565, 0.9973, 0.9341], ["O", 0.6146, 0.609, 0.8519], ["O", 0.0683, 0.1765, 0.9225], ["Si", 0.3026, 0.2918, 0.6583], ["O", 0.7882, 0.6381, 0.7993], ["O", 0.4983, 0.7683, 0.8613], ["Si", 0.2187, 0.2488, 0.9401], ["Si", 0.804, 0.1851, 0.7635], ["Sc", 0.5584, 0.8385, 0.781], ["Sc", 0.9931, 0.5778, 0.8766], ["O", 0.1608, 0.8234, 0.6437], ["O", 0.6882, 0.8639, 0.962], ["Sc", 0.9834, 0.6661, 0.6654], ["O", 0.1744, 0.8414, 0.9615], ["N", 0.2927, 0.1629, 0.9563], ["Sc", 0.4823, 0.3171, 0.7726], ["O", 0.3788, 0.8168, 0.9083], ["O", 0.8527, 0.6456, 0.9632], ["O", 0.1744, 0.3417, 0.9623], ["O", 0.1539, 0.8621, 0.9105], ["O", 0.3295, 0.3767, 0.9184], ["Sc", 0.9975, 0.7259, 0.8178], ["Si", 0.864, 0.2565, 0.8693], ["Sc", 0.7904, 0.8137, 0.668], ["O", 0.964, 0.9906, 0.6418], ["O", 0.6621, 0.2044, 0.6926], ["O", 0.8535, 0.6234, 0.8558], ["Sc", 0.335, 0.9765, 0.6622]]}, "definitions": "The barrier for holes is the channel's valence edge less the insulator's, and that for electrons is the insulator's conduction edge less the channel's. By our own rule, the glass's valence edge passes over one filled level for every 20 anions, which in oxides usually puts it 0.2 to 0.7 eV under the highest, and with nitrogen can put it further. Its conduction edge passes over up to as many empty levels that are spread over fewer than ten atoms.", "run_times": ["r²SCAN and HSE06 on the channel's crystal (4 atoms): 11 s on 16 vCPUs (Intel Xeon).", "melt, quench and vibrations of the glass with PET-MAD, 6 runs (113 atoms): 1,718 to 2,060 s each on 4 vCPUs (AMD EPYC).", "r²SCAN relaxation of the glass in the DFT code, 6 runs (113 atoms): 241 to 870 s each on 16 vCPUs (Intel Xeon).", "levels of the glass in the DFT code, once with HSE06 and twice with dielectric-dependent PBE0, 6 runs (113 atoms): 326 to 711 s each on 16 vCPUs (AMD EPYC, Intel Xeon).", "melt and quench of the insulator on the channel with PET-MAD, 10 runs (295 atoms): 1,313 to 1,963 s each on 16 vCPUs (AMD EPYC).", "r²SCAN relaxation of the stack in the DFT code, 10 runs (385 atoms): 329 to 1,426 s each on 16 vCPUs (AMD EPYC, Intel Xeon)."]}